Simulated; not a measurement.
{"material": "amorphous Zn₄₈In₃₅Ga₁₇ oxide", "family": "amorphous oxide semiconductors", "design": {"base": "Zn", "second": "In", "second_percent": 35, "third": "Ga", "third_percent": 17, "fourth": null, "fourth_percent": 0}, "nominal_atomic_percent": {"Ga": 7.52, "In": 15.49, "O": 55.75, "Zn": 21.24}, "method": "One cell of this glass, which learned potentials quenched from the melt and DFT then relaxed. One cell's values scatter about the glass's. Springs kept the hot anions from pairing. So fast a quench leaves more disorder than a real glass has, and the composition may really crystallise or unmix. VASP then calculated the cells in r²SCAN+rVV10 at one k-point, without spin. A cell counts as relaxed if no force is over 0.15 eV/Å. A learned potential proposes how the ions follow a strain or a field, and directions in which it slides are pinned. That can leave one cell's modulus a fifth too high. The moduli are Voigt's averages, an upper bound. Neighbours are counted within 1.32 times the cation's usual distance to its three nearest anions, and their means are over the cations. The mean bond length averages each kind of bond's median. The formation energy is from the elements' crystals and molecules, whose runs had their own cutoff and k-meshes, with no correction. The electrons' responses are plain r²SCAN's. ε∞ is from our DFT code, by perturbation theory on a 3×3×3 mesh, with the cells as VASP had relaxed them. The ions' part of κ is VASP's, with Born charges from a finite field at one k-point. The spectrum is VASP's, of independent electrons on a 3×3×3 mesh, with the empty bands raised by HSE06's shift. Tauc's line is fitted where α is 30,000 to 200,000 per cm, and no gap is given where it ends well below the cells' lowest transitions. The index is at 633 nm, from our DFT code's ε∞, with that spectrum's dispersion.", "check_against_measurements": {"summary": "Against measurements on dense films and bulk glasses of oxides and oxynitrides, this method's mean error, and its root-mean-square error in a change, were: density 1% low and 5% (45 cases); Young's modulus 18% low and 21% (29 cases); index 1% high and 3% (34 cases); dielectric constant κ 3% low and 37% (76 cases); Tauc gap 13% low and 23% (31 cases, and 1 with no value). Over amorphous materials of all sorts, they were 1% high and 2% for 50 bond lengths, and 1% high and 13% for 53 coordination numbers. No formation energy or thermal conductivity was compared. Those cases had ε∞ from VASP's finite field at one k-point, so the index and κ with our DFT code's ε∞ haven't been compared with measurements.", "properties": {"density": {"bar": "met", "least_change_taken_as_resolved": "12%"}, "Young's modulus": {"bar": "missed, with an error in a change of 21% (23% among films), against a bar of 11% and 64% for predicting no change", "least_change_taken_as_resolved": "26%"}, "refractive index": {"bar": "missed, with an error in a change of 4.1% among films, against a bar of 3.5% and 19% for predicting no change", "least_change_taken_as_resolved": "7%"}, "dielectric constant κ": {"bar": "missed, with an error in a change of 37% (45% among films), against a bar of 15% and 90% for predicting no change", "least_change_taken_as_resolved": "57%"}, "mean bond length": {"bar": "missed, with an error in a change of 2.7% among films, against a bar of 2% and 22% for predicting no change", "least_change_taken_as_resolved": "4%"}, "mean coordination number": {"bar": "missed, with an error in a change of 13% (15% among films), against a bar of 10% and 69% for predicting no change", "least_change_taken_as_resolved": "17%"}}}, "atoms_in_the_cell": {"Ga": 8, "In": 16, "O": 57, "Zn": 21}, "density_g_per_cm3": 6.045, "youngs_modulus_gpa": 88.423, "mean_coordination": 4.644, "mean_bond_length_angstrom": 2.032, "formation_energy_ev_per_atom": -1.725, "static_dielectric_constant": 14.999, "refractive_index": 2.136, "bulk_modulus_gpa": 99.888, "shear_modulus_gpa": 32.689, "electronic_dielectric_constant": 4.28, "hse06_gap_between_levels_at_gamma_ev": 2.46, "failures": [], "structure_from_the_learned_potential": {"cubic_cell_side_angstrom": 10.908, "positions_angstrom": {"Ga": [[1.411, 7.835, 9.452], [4.527, 10.139, 8.38], [0.954, 2.111, 7.8], [7.006, 7.993, 8.237], [5.842, 9.13, 2.188], [2.688, 1.229, 4.923], [8.78, 7.743, 2.634], [9.659, 1.183, 6.056]], "In": [[3.955, 6.916, 7.253], [4.22, 4.344, 4.667], [4.095, 2.385, 7.652], [4.176, 6.904, 3.2], [9.91, 4.638, 2.022], [1.55, 9.756, 6.634], [7.655, 3.157, 0.37], [7.988, 0.012, 0.839], [7.413, 3.299, 4.291], [9.337, 6.097, 9.769], [9.749, 10.172, 8.564], [6.643, 7.328, 5.139], [0.169, 9.759, 3.645], [2.154, 3.56, 1.962], [1.425, 6.637, 1.304], [5.042, 1.101, 2.648]], "O": [[2.475, 1.369, 6.782], [0.032, 7.275, 10.61], [10.198, 5.712, 8.024], [0.135, 0.359, 7.151], [5.294, 8.559, 3.923], [1.181, 10.26, 0.998], [4.398, 0.64, 4.618], [5.479, 8.719, 9.087], [6.269, 4.694, 0.544], [7.987, 4.673, 5.67], [8.52, 6.149, 1.806], [10.538, 8.202, 2.36], [8.474, 0.651, 7.65], [9.528, 4.31, 10.864], [5.341, 0.685, 7.609], [2.512, 2.939, 4.208], [0.263, 2.781, 1.681], [0.938, 9.49, 8.803], [1.769, 10.602, 4.601], [7.561, 8.674, 1.566], [4.396, 3.124, 9.56], [1.988, 6.977, 7.964], [9.12, 9.757, 10.455], [7.834, 1.464, 5.232], [8.89, 1.688, 10.467], [4.44, 10.213, 1.63], [3.6, 9.192, 6.949], [6.748, 10.783, 2.775], [3.591, 4.959, 2.646], [0.446, 5.19, 5.638], [5.197, 7.458, 1.315], [8.496, 3.118, 2.489], [3.797, 2.352, 1.412], [10.121, 2.782, 7.276], [0.931, 1.679, 9.588], [5.041, 3.784, 6.471], [3.273, 6.278, 5.306], [3.578, 0.133, 9.657], [6.35, 1.445, 0.623], [4.299, 5.928, 9.172], [6.144, 6.655, 7.097], [1.885, 4.842, 0.277], [5.781, 5.765, 4.084], [0.524, 8.309, 5.415], [5.574, 3.036, 3.439], [6.466, 9.241, 6.331], [10.563, 2.08, 4.629], [2.65, 7.923, 10.834], [8.513, 7.728, 4.438], [2.07, 3.718, 7.956], [9.508, 10.88, 2.425], [2.338, 7.814, 2.8], [9.565, 10.296, 5.15], [7.339, 3.851, 8.766], [8.768, 8.449, 7.737], [7.423, 6.84, 9.727], [0.743, 5.323, 2.899]], "Zn": [[9.635, 4.619, 6.577], [4.503, 7.504, 10.381], [2.88, 4.448, 9.632], [6.91, 0.242, 6.599], [4.807, 9.835, 5.377], [10.655, 2.609, 10.698], [8.534, 2.355, 8.556], [1.729, 0.041, 10.193], [10.041, 1.734, 2.82], [6.679, 4.658, 7.093], [10.549, 9.176, 0.634], [5.721, 4.651, 9.547], [1.337, 6.664, 4.668], [2.773, 9.347, 1.502], [1.105, 5.331, 7.494], [8.132, 10.767, 4.005], [5.033, 3.994, 1.772], [0.742, 3.609, 4.747], [4.544, 1.485, 10.663], [6.919, 6.652, 0.743], [9.524, 8.421, 5.959]]}}, "structure_relaxed_by_dft": {"cubic_cell_side_angstrom": 10.873, "positions_angstrom": {"Ga": [[1.382, 7.812, 9.44], [4.51, 10.128, 8.356], [0.965, 2.109, 7.755], [6.965, 8.0, 8.182], [5.827, 9.09, 2.191], [2.702, 1.214, 4.902], [8.772, 7.691, 2.639], [9.634, 1.188, 6.019]], "In": [[3.943, 6.908, 7.231], [4.201, 4.31, 4.643], [4.082, 2.399, 7.642], [4.161, 6.875, 3.206], [9.859, 4.585, 2.006], [1.55, 9.716, 6.628], [7.614, 3.138, 0.342], [7.957, 0.014, 0.83], [7.378, 3.295, 4.256], [9.273, 6.099, 9.722], [9.722, 10.163, 8.548], [6.647, 7.253, 5.125], [0.192, 9.701, 3.639], [2.131, 3.543, 1.953], [1.382, 6.62, 1.333], [5.027, 1.097, 2.625]], "O": [[2.488, 1.349, 6.762], [0.0, 7.25, 10.592], [10.176, 5.71, 8.001], [0.143, 0.358, 7.119], [5.304, 8.509, 3.935], [1.168, 10.258, 1.057], [4.421, 0.631, 4.606], [5.449, 8.71, 9.079], [6.251, 4.684, 0.537], [7.971, 4.691, 5.616], [8.477, 6.092, 1.827], [10.538, 8.134, 2.353], [8.45, 0.657, 7.623], [9.477, 4.302, 10.809], [5.335, 0.708, 7.591], [2.507, 2.923, 4.187], [0.253, 2.756, 1.65], [0.936, 9.486, 8.807], [1.784, 10.551, 4.585], [7.543, 8.61, 1.566], [4.408, 3.15, 9.537], [1.973, 7.001, 7.926], [9.067, 9.71, 10.419], [7.802, 1.463, 5.203], [8.865, 1.665, 10.426], [4.421, 10.176, 1.628], [3.597, 9.165, 6.926], [6.731, 10.744, 2.759], [3.563, 4.949, 2.623], [0.465, 5.189, 5.629], [5.161, 7.425, 1.33], [8.449, 3.064, 2.455], [3.761, 2.339, 1.4], [10.101, 2.792, 7.23], [0.928, 1.682, 9.548], [5.047, 3.757, 6.433], [3.283, 6.248, 5.295], [3.542, 0.153, 9.622], [6.316, 1.433, 0.612], [4.263, 5.934, 9.14], [6.12, 6.617, 7.073], [1.838, 4.838, 0.28], [5.779, 5.712, 4.051], [0.527, 8.282, 5.405], [5.541, 3.019, 3.41], [6.47, 9.19, 6.36], [10.529, 2.082, 4.582], [2.615, 7.9, 10.836], [8.508, 7.694, 4.445], [2.094, 3.711, 7.927], [9.486, 10.79, 2.398], [2.312, 7.778, 2.839], [9.545, 10.26, 5.128], [7.336, 3.86, 8.738], [8.765, 8.409, 7.753], [7.343, 6.8, 9.684], [0.722, 5.259, 2.907]], "Zn": [[9.614, 4.64, 6.535], [4.473, 7.501, 10.363], [2.877, 4.45, 9.626], [6.889, 0.259, 6.568], [4.806, 9.787, 5.367], [10.616, 2.635, 10.627], [8.53, 2.365, 8.515], [1.703, 0.051, 10.192], [10.021, 1.685, 2.78], [6.675, 4.634, 7.058], [10.502, 9.173, 0.65], [5.726, 4.71, 9.502], [1.35, 6.654, 4.647], [2.757, 9.313, 1.517], [1.121, 5.327, 7.483], [8.111, 10.716, 3.987], [5.003, 3.988, 1.742], [0.731, 3.625, 4.688], [4.517, 1.494, 10.618], [6.89, 6.631, 0.756], [9.504, 8.391, 5.971]]}}, "run_times": ["r²SCAN response to a field in our DFT code, 4 runs (97 to 104 atoms): 24 to 33 s each on one H100."]}